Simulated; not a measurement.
{"material": "amorphous SiO₂/largely crystalline HfO₂ with an oxide layer of 75% P and 25% Y", "family": "dipole layers between amorphous silica and largely crystalline hafnia", "design": {"dopant": "P", "codopant": "Y", "share": 25}, "added_cations_1e14_per_cm2": {"P": 5.44, "Y": 1.81}, "method": "Learned potentials made this structure. NEP89 quenched the two films, and PET-MAD relaxed them, and then, with every mass set to 25 u, melted the middle of the stack at 5000 K, held it at 3200 K for 4.5 ps, cooled it to 1400 K in 9 ps and then to 100 K, and relaxed it. r²SCAN at 500 eV (PAW, Γ point, dipole correction) then relaxed it for up to 12 steps, towards 0.12 eV/Å. Atoms tagged 0 stayed where the potentials put them, and those tagged 2 moved as one body. The undoped stacks' and crystalline oxides' values were calculated beforehand in the DFT code, with the same PAW files. A threshold shift is the vacuum step of a blank, which is the same stack with a layer of HfO₂, less this stack's. Each film's order is measured by the strongest Bragg peak of its outermost 12 cations, which is 1 in a perfect crystal. With only that many atoms, even a glass has a sizeable peak by chance. They are mostly atoms that are held during the melt, so either film can be less ordered nearer the layer. A cell counts only if a chain of bonds to oxygen joins the silica to the hafnia. By our own rule, a bond is within 1.25 times the sum of two covalent radii, or 3.1 Å for Ag, Cd, Hg, Tl, Pb, Bi and Po. This test wasn't applied to the blank's cells, or to those of the check against measurements. In trials with P alone, no chain of bonds joined the silica to the hafnia in 3 of 16 cells. The shift of such a cell is that of two separate faces with the oxide between them, and not of a bonded gate stack.", "check_against_measurements": "This method missed its check: for six elements, differences between mean shifts were 0.32 V off, where 0.25 was allowed and predicting no change gives 0.44. That supports a large change's direction, and not its size. The other quantities are unchecked. No measured shift was compared for P. Measured with Y alone, in other stacks: −0.14 V for 0.1 nm of its oxide, and −0.22 V for 0.7 nm (Zheng et al., IEEE Transactions on Electron Devices, 2022).", "limits": "There is no silicon channel, gate metal or fixed charge, and the layer was put at the interface by hand. The potentials have no explicit long-range electrostatics. PET-MAD's energies favour large dipoles more than r²SCAN's do, so it probably exaggerates differences between layers. The slab's free faces can set its gap. The melt's height is fixed by an assumed volume for each oxide, which the added thickness mostly repeats.", "zero_of_the_shifts": "The blank only adds HfO₂ to HfO₂, which should shift nothing, yet its vacuum step lies 0.26 ± 0.05 V from that of the stack with no layer, for an unknown cause. So the zero of these shifts is unsure by about that much, and those from the blank were mostly more negative than the measured ones.", "threshold_shift_of_all_cells_V": {"mean": -0.42, "standard_error": 0.111, "cells": 114, "mean_from_the_stack_with_no_layer": -0.139}, "r2SCAN": {"vacuum_step_hafnia_less_silica_eV": 0.85, "slab_gap_eV": 2.532, "highest_filled_state_shares": {"Si": 0.0, "O": 0.95, "Hf": 0.05, "Y": 0.0, "P": 0.0}, "lowest_empty_state_shares": {"Si": 0.34, "O": 0.66, "Hf": 0.0, "Y": 0.0, "P": 0.0}, "threshold_shift_V": -2.378, "largest_force_left_eV_per_angstrom": 0.082, "dopants": {"P": {"effective_coordination_number": 3.95, "oxygen_bond_angstrom": 1.538, "share_of_its_oxygens_on_Si": 0.12, "share_of_its_oxygens_on_Hf": 0.62}, "Y": {"effective_coordination_number": 4.84, "oxygen_bond_angstrom": 2.201, "share_of_its_oxygens_on_Si": 0.1, "share_of_its_oxygens_on_Hf": 0.3}}, "strongest_Bragg_peak_of_the_outermost": {"Hf": 1.0, "Si": 0.55}, "fewest_bonds_to_cut_to_part_the_films": 7, "Si_O_Si_bridges": 44, "oxygens_on_one_Si": 7, "O_O_bonds": 0}, "structure_from_the_learned_potentials": {"cell_angstrom": [10.5, 10.5, 30.0], "elements": "Si O O O O O O O O O Si O Si O O Si Si Si O O O O Si O O O O O Si O O Si O O O Si Si O O O O O O O O Si O Si O O Si Si Si O Si Si Si Si O O Si O O Si O O O Si O O Si O O O Hf Hf Hf O O Hf Hf O O O O Hf O O O Hf O O Hf O O O Hf O O Hf Hf Hf O Hf O O O O Hf O Hf O O O Hf Hf O O O O Hf O Hf O Hf O O O O Hf O O O O O O O Hf O O O O Hf Hf Y Y O O O O P O O P O O O P O P P O O P O O O O O O", "tags": "10111111100010110000100100100100111111000100100010111111100011001100011121121111111122221112121212122121122122222111212221212212122211211121122211111111111111111111111111", "positions_angstrom": [[7.096, 4.003, 11.835], [1.604, 3.578, 8.553], [9.074, 1.747, 9.297], [9.85, 4.5, 9.114], [7.594, 5.529, 12.153], [8.195, 9.738, 9.795], [5.737, 5.64, 14.823], [5.508, 4.161, 11.704], [6.979, 0.283, 11.927], [5.848, 6.997, 8.916], [1.526, 3.075, 7.02], [8.261, 9.441, 5.288], [0.236, 1.639, 11.917], [1.726, 1.472, 6.954], [0.842, 0.556, 10.84], [1.755, 9.778, 11.09], [8.939, 3.014, 5.935], [4.393, 4.19, 6.962], [9.164, 0.213, 7.412], [5.529, 4.785, 5.903], [9.393, 0.984, 12.491], [5.599, 0.946, 6.117], [9.341, 0.075, 5.794], [10.287, 2.995, 11.136], [7.541, 5.536, 7.473], [2.897, 3.779, 6.356], [5.023, 6.707, 12.736], [0.413, 10.182, 5.532], [8.28, 0.438, 8.732], [1.39, 5.238, 10.727], [4.138, 5.215, 8.194], [7.196, 8.347, 5.921], [9.885, 6.463, 11.716], [7.746, 8.191, 11.843], [3.24, 10.065, 10.476], [9.224, 3.214, 9.937], [1.683, 8.055, 8.743], [8.924, 4.381, 18.863], [1.435, 9.415, 7.772], [3.192, 10.084, 5.884], [8.231, 4.339, 5.231], [7.74, 3.668, 10.378], [5.116, 2.912, 7.658], [6.744, 0.899, 8.447], [8.255, 6.763, 9.747], [7.1, 5.345, 5.913], [7.702, 2.66, 6.958], [7.386, 6.855, 8.417], [3.466, 7.889, 8.966], [7.171, 6.848, 5.233], [0.914, 4.964, 9.219], [4.397, 6.405, 9.207], [7.865, 1.21, 13.002], [7.477, 2.786, 12.826], [4.327, 9.388, 9.532], [8.359, 6.72, 11.376], [7.137, 9.48, 11.014], [1.708, 10.411, 6.516], [7.702, 8.119, 7.45], [9.097, 1.572, 5.143], [4.445, 5.322, 12.095], [0.69, 4.582, 13.281], [4.488, 10.1, 8.113], [6.295, 1.896, 7.255], [1.195, 8.512, 10.203], [7.754, 0.512, 14.41], [5.653, 8.899, 5.938], [4.717, 10.113, 6.504], [10.487, 3.394, 6.446], [1.235, 6.496, 8.446], [0.748, 5.704, 12.18], [3.981, 5.962, 10.652], [4.697, 6.002, 24.857], [5.73, 8.352, 19.884], [4.998, 2.572, 19.398], [6.136, 9.505, 23.33], [2.182, 4.379, 17.476], [3.985, 0.739, 19.084], [0.885, 5.584, 20.981], [7.432, 4.503, 20.638], [4.08, 7.68, 20.92], [3.592, 5.793, 21.08], [6.212, 4.184, 19.044], [6.282, 6.121, 21.244], [2.255, 6.004, 24.806], [0.886, 2.504, 23.325], [9.948, 9.504, 24.857], [5.021, 0.755, 23.039], [3.93, 2.528, 21.074], [2.207, 3.346, 14.008], [4.148, 8.66, 17.334], [10.27, 7.754, 23.042], [5.327, 10.021, 18.038], [5.022, 7.753, 23.043], [1.077, 6.013, 17.825], [10.271, 4.255, 23.041], [10.304, 6.133, 19.43], [2.255, 2.505, 24.798], [1.872, 9.393, 12.666], [8.802, 4.253, 24.434], [6.139, 2.504, 23.335], [2.393, 4.166, 20.812], [9.948, 6.004, 24.856], [7.542, 7.776, 20.6], [8.074, 9.679, 20.808], [5.021, 4.253, 23.042], [2.297, 0.752, 22.843], [1.589, 3.55, 15.837], [0.887, 6.005, 23.331], [2.256, 9.508, 24.803], [3.549, 4.252, 24.431], [7.506, 2.507, 24.813], [7.549, 4.25, 22.85], [2.664, 7.978, 19.545], [2.851, 0.779, 20.826], [2.758, 7.596, 16.576], [7.549, 0.76, 22.85], [1.378, 2.378, 21.286], [7.548, 7.754, 22.849], [4.696, 9.503, 24.854], [3.549, 0.752, 24.428], [3.539, 5.714, 16.871], [6.136, 6.003, 23.332], [9.285, 1.727, 18.847], [3.55, 7.752, 24.432], [7.506, 9.508, 24.803], [8.745, 6.096, 20.805], [2.299, 4.256, 22.844], [3.766, 9.616, 21.437], [8.801, 7.754, 24.433], [9.95, 2.503, 24.854], [10.27, 0.754, 23.039], [6.518, 1.029, 19.081], [1.392, 8.87, 17.67], [4.697, 2.502, 24.857], [6.551, 2.577, 21.125], [3.871, 2.24, 14.786], [7.92, 1.108, 20.45], [7.506, 6.005, 24.805], [8.762, 7.757, 16.246], [8.466, 7.46, 18.73], [2.299, 7.754, 22.848], [0.886, 9.504, 23.329], [8.802, 0.754, 24.433], [8.233, 8.95, 14.505], [5.669, 4.834, 16.844], [1.58, 6.992, 12.82], [0.671, 3.535, 19.053], [3.32, 4.641, 12.958], [1.385, 10.19, 19.891], [1.412, 8.821, 19.187], [7.113, 9.16, 17.446], [10.148, 8.558, 13.453], [7.739, 7.749, 17.37], [3.301, 3.876, 19.066], [9.136, 3.012, 20.811], [6.686, 6.678, 17.248], [4.904, 2.148, 15.923], [5.666, 9.146, 10.357], [1.128, 8.299, 13.55], [9.717, 3.106, 19.336], [4.304, 2.899, 17.19], [0.212, 8.071, 19.79], [5.27, 6.974, 14.289], [6.312, 8.073, 14.341], [5.165, 0.699, 16.385], [1.369, 1.879, 13.003], [3.948, 7.443, 14.867], [6.16, 2.956, 15.652], [1.588, 8.327, 14.979]]}, "structure_after_r2SCAN": {"cell_angstrom": [10.5, 10.5, 30.0], "elements": "Si O O O O O O O O O Si O Si O O Si Si Si O O O O Si O O O O O Si O O Si O O O Si Si O O O O O O O O Si O Si O O Si Si Si O Si Si Si Si O O Si O O Si O O O Si O O Si O O O Hf Hf Hf O O Hf Hf O O O O Hf O O O Hf O O Hf O O O Hf O O Hf Hf Hf O Hf O O O O Hf O Hf O O O Hf Hf O O O O Hf O Hf O Hf O O O O Hf O O O O O O O Hf O O O O Hf Hf Y Y O O O O P O O P O O O P O P P O O P O O O O O O", "tags": "10111111100010110000100100100100111111000100100010111111100011001100011121121111111122221112121212122121122122222111212221212212122211211121122211111111111111111111111111", "positions_angstrom": [[7.069, 4.068, 11.839], [1.604, 3.578, 8.553], [9.052, 1.765, 9.286], [9.844, 4.488, 9.118], [7.605, 5.577, 12.144], [8.191, 9.738, 9.781], [5.682, 5.798, 14.826], [5.485, 4.268, 11.723], [6.987, 0.349, 11.883], [5.848, 6.997, 8.916], [1.526, 3.075, 7.02], [8.261, 9.441, 5.288], [0.214, 1.681, 12.002], [1.726, 1.472, 6.954], [0.816, 0.6, 10.907], [1.734, 9.819, 11.101], [8.939, 3.014, 5.935], [4.393, 4.19, 6.962], [9.164, 0.213, 7.412], [5.529, 4.785, 5.903], [9.364, 1.034, 12.578], [5.599, 0.946, 6.117], [9.341, 0.075, 5.794], [10.252, 3.003, 11.164], [7.541, 5.536, 7.473], [2.897, 3.779, 6.356], [4.951, 6.835, 12.744], [0.413, 10.182, 5.532], [8.28, 0.438, 8.732], [1.385, 5.25, 10.734], [4.138, 5.215, 8.194], [7.196, 8.347, 5.921], [9.898, 6.515, 11.669], [7.744, 8.226, 11.801], [3.208, 10.1, 10.447], [9.199, 3.219, 9.964], [1.674, 8.062, 8.762], [8.902, 4.755, 18.908], [1.435, 9.415, 7.772], [3.192, 10.084, 5.884], [8.231, 4.339, 5.231], [7.711, 3.692, 10.381], [5.116, 2.912, 7.658], [6.744, 0.899, 8.447], [8.263, 6.768, 9.732], [7.1, 5.345, 5.913], [7.702, 2.66, 6.958], [7.386, 6.855, 8.417], [3.46, 7.902, 8.966], [7.171, 6.848, 5.233], [0.904, 4.961, 9.237], [4.393, 6.412, 9.212], [7.811, 1.28, 13.016], [7.435, 2.851, 12.823], [4.315, 9.41, 9.544], [8.367, 6.765, 11.368], [7.133, 9.518, 11.015], [1.708, 10.411, 6.516], [7.702, 8.119, 7.45], [9.097, 1.572, 5.143], [4.412, 5.418, 12.138], [0.621, 4.624, 13.271], [4.488, 10.1, 8.113], [6.295, 1.896, 7.255], [1.177, 8.552, 10.202], [7.624, 0.61, 14.422], [5.653, 8.899, 5.938], [4.717, 10.113, 6.504], [10.487, 3.394, 6.446], [1.226, 6.506, 8.454], [0.734, 5.748, 12.185], [3.962, 6.007, 10.655], [4.632, 6.4, 24.905], [5.639, 8.795, 19.971], [4.961, 2.907, 19.498], [6.07, 9.904, 23.378], [2.144, 4.659, 17.527], [3.929, 1.101, 19.161], [0.83, 5.96, 20.964], [7.404, 4.888, 20.689], [3.958, 8.101, 20.995], [3.523, 6.204, 21.17], [6.188, 4.514, 19.086], [6.235, 6.497, 21.272], [2.19, 6.402, 24.853], [0.82, 2.903, 23.373], [9.882, 9.902, 24.904], [4.956, 1.153, 23.087], [3.87, 2.89, 21.144], [2.166, 3.456, 14.072], [4.138, 8.927, 17.419], [10.205, 8.153, 23.09], [5.264, 10.31, 18.192], [4.957, 8.151, 23.091], [1.065, 6.314, 17.86], [10.206, 4.653, 23.089], [10.244, 6.505, 19.436], [2.19, 2.903, 24.846], [1.884, 9.416, 12.662], [8.736, 4.651, 24.482], [6.073, 2.902, 23.383], [2.366, 4.578, 20.869], [9.882, 6.402, 24.904], [7.475, 8.142, 20.676], [8.017, 10.05, 20.861], [4.956, 4.651, 23.09], [2.232, 1.15, 22.891], [1.572, 3.814, 15.866], [0.821, 6.403, 23.378], [2.19, 9.906, 24.851], [3.484, 4.65, 24.479], [7.441, 2.905, 24.86], [7.484, 4.648, 22.898], [2.557, 8.344, 19.585], [2.715, 1.186, 20.85], [2.785, 7.857, 16.618], [7.484, 1.158, 22.898], [1.305, 2.776, 21.316], [7.483, 8.152, 22.897], [4.631, 9.901, 24.902], [3.484, 1.15, 24.476], [3.513, 5.982, 16.896], [6.07, 6.401, 23.38], [9.182, 2.095, 18.877], [3.485, 8.151, 24.48], [7.441, 9.906, 24.851], [8.715, 6.488, 20.867], [2.234, 4.654, 22.892], [3.594, 10.012, 21.486], [8.735, 8.152, 24.48], [9.884, 2.901, 24.902], [10.205, 1.152, 23.086], [6.458, 1.35, 19.169], [1.409, 9.209, 17.607], [4.631, 2.9, 24.905], [6.502, 2.959, 21.173], [3.847, 2.447, 14.838], [7.87, 1.475, 20.511], [7.441, 6.403, 24.853], [8.715, 8.005, 16.356], [8.292, 7.738, 18.792], [2.233, 8.152, 22.896], [0.821, 9.902, 23.377], [8.736, 1.152, 24.481], [8.265, 9.1, 14.578], [5.628, 5.088, 16.905], [1.563, 7.031, 12.83], [0.622, 3.814, 19.029], [3.268, 4.737, 12.97], [1.316, 10.576, 19.806], [1.347, 9.198, 19.126], [7.039, 9.472, 17.451], [10.132, 8.612, 13.431], [7.621, 8.05, 17.419], [3.291, 4.262, 19.127], [9.106, 3.386, 20.849], [6.557, 7.003, 17.226], [4.846, 2.392, 16.016], [5.656, 9.179, 10.358], [1.11, 8.344, 13.552], [9.668, 3.455, 19.367], [4.208, 3.193, 17.229], [0.094, 8.472, 19.649], [5.274, 7.147, 14.286], [6.397, 8.167, 14.245], [5.079, 0.957, 16.503], [1.341, 1.943, 13.084], [4.018, 7.734, 14.899], [6.117, 3.176, 15.753], [1.556, 8.391, 14.975]]}, "notes_on_the_results": {"note": "This is one small cell. Its step scatters from cell to cell by 0.6 to 1.2 V, depending on the layer, so only the mean of many is a prediction. A state's shares are as the DFT code divides it among the atoms, and another division would give other shares. In 26 of the 114 cells in the mean, cutting 3 bonds or fewer would part the two films. The other 88 have a mean shift of −0.44 ± 0.13 V."}, "run_times": ["melt and quench of 2 cells with the learned potential PET-MAD, 64 runs (170 atoms): 2,610 to 5,539 s each on 4 vCPUs (AMD EPYC, Intel Xeon).", "r²SCAN relaxation, 128 runs (170 atoms): 126 to 662 s each on 16 vCPUs (AMD EPYC, Intel Xeon).", "HSE06 single point, 3 runs (170 atoms): 481 to 887 s each on 16 vCPUs (AMD EPYC, Intel Xeon)."]}